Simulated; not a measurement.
{"property": "capture of carriers at a defect's level", "host": "monoclinic HfO₂", "formula": "HfO2", "space_group": "P2_1/c", "defect": "S on a site of O next to an interstitial O", "symbol": "S_O–O_i", "level": "(+1/0)", "lies_on": "site 2 of O's 2 kinds (3 Hf at a mean 2.08 Å in the crystal)", "method": "Every value is calculated by DFT, and not measured, in our plane-wave PAW DFT code. Each is under its method's name: the screened hybrid HSE06; DD-r²SCAN, which is r²SCAN with a share of 1/ε∞ = 0.22 of unscreened exact exchange; the middle-range hybrid HISS; or plain r²SCAN, whose gap is too narrow. The cell has 144 sites, on r²SCAN's lattice, with one mean-value k-point and smooth cutoffs centred on 510 eV (HSE06 and HISS) and 540 eV (DD-r²SCAN and r²SCAN). Each charge's start came from a search of many sites, shapes and spins in r²SCAN and HSE06, on an earlier build. HSE06 relaxed those starts. To find two states that a downhill path joins, one charge's structure is then given the other charge and relaxed. Each method relaxed both states at those spins, and followed each along the line through the minima, with closed shells kept unpolarised. Lower electronic states were searched for at both minima's structures, and not at the other points. The points take a looser SCF tolerance than the default, which moved a test's energy by under 0.2 meV. Where the carrier leaves its orbital on the defect, the difference of the two curves is extended as a straight line. Levels have Kumagai and Oba's correction (Phys. Rev. B 89, 195205), and count from that method's own band edges. The ions beyond the cell are added, as a second vibration that a point charge displaces, to the relaxation energies, Huang–Rhys factors, light, barriers and cross-sections. Cross-sections follow Alkauskas, Yan and Van de Walle (Phys. Rev. B 90, 075202), on each method's anharmonic curves. All take HSE06's electron–phonon coupling with the bands within 26 meV of the edge, uncorrected for the cell's charge, and a point charge's Sommerfeld factor at HSE06's harmonic mean mass. That analysis is by our own code. There is no spin–orbit coupling, dispersion term, vibrational entropy or narrowing of the gap by vibrations.", "lab_check": {"result": "This kind missed most of the marks that were set before it was compared with measurements. Only its levels passed. The figures are HSE06's, mostly for Si, Ge and GaN, and no gate oxide or silicon nitride was checked.", "levels": "Passed in HSE06 and DD-r²SCAN, and missed in the other two. 55 of 57 were found, and missed by 0.13 eV on average (10% of the gap), and by up to 0.67. DD-r²SCAN's missed by 0.13, HISS's by 0.18 and r²SCAN's by 0.28. Differences within a host missed by 0.14 eV, which is 90% of their mean size, though those over 0.2 eV had the right sign in 93% of pairs. The only three in oxides (Ga₂O₃ and ZnO) were all about 0.4 eV too shallow (34 to 71% of their depth). HSE06's gaps of GaN and AlN are 8% too narrow, and the other hybrids' 5 to 16% too wide. Oxides' gaps may be further off.", "relaxation_energies": "Missed. 20 were too large by 0.17 eV on average (53% of the measured mean), as an offset and not a factor, and the other hybrids' were larger still. In GaN about 0.07 eV of that comes from how the measured ones are defined. Changes within a host were good to 28%, and those over 0.1 eV had the right sign in 96% of pairs. Ten phonon energies were 37% too low, largely as they leave out the ions beyond the cell.", "light": "Missed. All 16 energies were too low, by 0.45 eV on average (17%; DD-r²SCAN's missed by 12% and HISS's by 11%) and by up to 1.3 in ZnO, though changes over 0.2 eV within a host all had the right sign. Ten widths in GaN were within 11% on average, but their order was unreliable.", "cross_sections": "Missed badly. 30 of 44 got a value. The 16 that release under three times their relaxation energy were off by a median factor of 10, and by up to 10⁵. The other 14 were off by a median factor of about 6,000, and by up to 10¹⁰ or more, nearly all too low, as were all 7 at attractive centres.", "barriers": "Missed. The cross-sections' own had a value for only 11, which missed by 0.02 eV on average, or as much as their size. Of the 16 classical barriers on the curves, 8 were under 0.1 eV, and the rest were 0.12 to 2.3 eV. So a high barrier or a small cross-section here doesn't show that the real capture is slow."}, "known_error": "A random sample, of 69 levels of 25 defects, was repeated in HSE06 in a cell about twice as large, at one k-point. In gaps over 2 eV the levels moved by 0.3% of the gap on average, the relaxation energies by 1.5% of their mean and the barriers by 5% of theirs. In narrower gaps those were 1.3%, 7% and 27%, the last mostly in a few cases. Cross-sections typically moved under twofold, but at worst by over 10⁵ (in Ge). By the later, fuller set of those repeats, about one in nine distances between the minima, and one in seven Huang–Rhys factors, moved by 10% or more. Searching 26 crossings in all coordinates changed their barriers by about 20% of their mean, and lowered 5 by over 0.1 eV. In a small cell, VASP's HSE06 repeated 172 sums of the two relaxation energies to 0.3% of their mean in the wider gaps, and to 0.5% in the narrower. In one more it ended in another electronic state, and was 55% higher. A barrier that rests on an extended curve is rough. Searching 61 defects again, with three times the random moves, found a lower state at 7 of their 183 stable charges (4%).", "definitions": "Q is the mass-weighted distance along the straight line from the higher charge's minimum (x = 0) to the lower's (x = 1). A charge's relaxation energy is its energy at the other's structure above its own minimum. Its phonon energy is from the cell's curvature along Q about that minimum, and its Huang–Rhys factor counts the phonons in its relaxation. A barrier on the curves is the least classical energy at which the two states meet, with the carrier at its band's edge. Tunnelling or a crossing off the line can make a real activation energy far lower, and a repulsive centre's field adds to it. Marcus's is (released − λ)²/4λ, for the mean relaxation energy λ, where the two are within twofold. A capture is inverted if it releases more than the final charge's relaxation energy. Light's energies are vertical ones, between the level and that band's edge. They're given where they lie in the gap and both charges keep the carrier on the defect, and don't show that it glows. A width is at half height, for a Gaussian. It takes one vibration along the line for all those in the cell, and so is narrower than they would give wherever soft and stiff ones both take part. A cross-section is for direct capture by many phonons alone, into one final structure, and is the coefficient over √(3kT/m), with the density-of-states mass. It leaves out capture through excited or hydrogen-like states, other vibrations, Auger capture and light, so a real one can be far larger. The carrier is taken to be in its band, though many oxides trap holes by themselves. A host's atom between the sites, with an empty site beside it, has sometimes just swung aside by about 1 Å, with its bonds whole. A small v is a vacancy.", "notes_with_values_in_HSE06_unless_they_name_another_method": ["In this host HSE06 traps a hole with no defect, about 0.11 eV from its band's edge. So a defect binds one only by as much as its level is deeper than that.", "Some of these results are doubtful; see the notes after them."], "band_gap_eV": {"HSE06": 5.72, "DD-r²SCAN": 6.58, "HISS": 6.58, "r²SCAN": 4.59}, "level_above_valence_band_eV": {"HSE06": 2.55, "DD-r²SCAN": 2.98, "HISS": 3.04, "r²SCAN": 1.87}, "distance_between_the_minima_u½Å": {"HSE06": 3.72, "DD-r²SCAN": 3.69, "HISS": 3.67, "r²SCAN": 3.7}, "longest_move_of_an_atom_Å": {"HSE06": 0.39, "DD-r²SCAN": 0.39, "HISS": 0.4, "r²SCAN": 0.38}, "part_of_each_relaxation_energy_from_ions_beyond_the_cell_eV": 0.28, "states": [{"charge": 1, "net_spin_μB": 1, "structure_in_HSE06": "One S lies between the sites, with 2 O at 1.67 to 2.18 Å and 4 Hf at 2.41 to 3.04 Å.", "relaxation_energy_eV": {"HSE06": 1.32, "DD-r²SCAN": 1.35, "HISS": 1.42, "r²SCAN": 1.2}, "phonon_energy_meV": {"HSE06": 26, "DD-r²SCAN": 27, "HISS": 28, "r²SCAN": 25}, "Huang_Rhys_factor": {"HSE06": 43.0, "DD-r²SCAN": 43.0, "HISS": 44.0, "r²SCAN": 40.0}}, {"charge": 0, "net_spin_μB": 0, "structure_in_HSE06": "One S lies between the sites, with 2 O at 1.72 to 2.22 Å and 4 Hf at 2.37 to 2.95 Å.", "relaxation_energy_eV": {"HSE06": 1.5, "DD-r²SCAN": 1.55, "HISS": 1.62, "r²SCAN": 1.39}, "phonon_energy_meV": {"HSE06": 27, "DD-r²SCAN": 27, "HISS": 28, "r²SCAN": 26}, "Huang_Rhys_factor": {"HSE06": 49.0, "DD-r²SCAN": 50.0, "HISS": 51.0, "r²SCAN": 46.0}}], "electron_capture": {"reaction": "S_O–O_i(+1) + e⁻ → S_O–O_i(0)", "centre": "attractive", "energy_released_eV": {"HSE06": 3.17, "DD-r²SCAN": 3.6, "HISS": 3.53, "r²SCAN": 2.72}, "barrier_rests_on_an_extended_curve_in": "r²SCAN", "Marcus's_barrier_eV": {"HSE06": 0.55, "DD-r²SCAN": 0.8, "HISS": 0.67, "r²SCAN": 0.39}, "emitted_light_eV": {"HSE06": 1.67, "DD-r²SCAN": 2.05, "HISS": 1.92, "r²SCAN": 1.33}, "its_width_at_0_K_eV": {"HSE06": 0.57, "DD-r²SCAN": 0.58, "HISS": 0.6, "r²SCAN": 0.55}, "absorbed_light_that_frees_the_carrier_eV": {"HSE06": 4.49, "DD-r²SCAN": 4.95, "HISS": 4.95, "r²SCAN": 3.91}, "doubts_on_the_cross_section": "An attractive centre often captures much faster through its hydrogen-like states.", "direct_multiphonon_cross_section_at_300_K_cm²": {"HSE06": 5.7e-20, "DD-r²SCAN": 3.6e-22, "HISS": 4.9e-21, "r²SCAN": 2.1e-18}, "its_range_among_the_hybrids_in_decades": 2.2, "in_HSE06": {"coupling_eV_per_u½Å": 0.0047, "coupling_taken_at": "S_O–O_i(0)", "Sommerfeld_factor_at_300_K": 10.0, "coefficient_at_300_K_cm³_per_s": 5.3e-13, "cross_section_cm²": {"150 K": 4.3e-21, "450 K": 4.8e-19}, "its_activation_energy_near_300_K_eV": 0.13}}, "hole_capture": {"reaction": "S_O–O_i(0) + h⁺ → S_O–O_i(+1)", "centre": "neutral", "energy_released_eV": {"HSE06": 2.55, "DD-r²SCAN": 2.98, "HISS": 3.04, "r²SCAN": 1.87}, "Marcus's_barrier_eV": {"HSE06": 0.23, "DD-r²SCAN": 0.4, "HISS": 0.38, "r²SCAN": 0.06}, "emitted_light_eV": {"HSE06": 1.23, "DD-r²SCAN": 1.63, "HISS": 1.63, "r²SCAN": 0.67}, "its_width_at_0_K_eV": {"HSE06": 0.5, "DD-r²SCAN": 0.51, "HISS": 0.52, "r²SCAN": 0.48}, "absorbed_light_that_frees_the_carrier_eV": {"HSE06": 4.05, "DD-r²SCAN": 4.53, "HISS": 4.66, "r²SCAN": 3.26}, "doubts_on_the_cross_section": "With the coupling at S_O–O_i(0) instead, HSE06 gives 3e-21 cm².", "direct_multiphonon_cross_section_at_300_K_cm²": {"HSE06": 3.8e-18, "DD-r²SCAN": 1.1e-20, "HISS": 1.9e-20, "r²SCAN": 1.5e-15}, "its_range_among_the_hybrids_in_decades": 2.5, "in_HSE06": {"coupling_eV_per_u½Å": 0.025, "coupling_taken_at": "S_O–O_i(+1)", "Sommerfeld_factor_at_300_K": 1.0, "coefficient_at_300_K_cm³_per_s": 2.5e-11, "cross_section_cm²": {"150 K": 8.1e-19, "450 K": 1.7e-17}, "its_activation_energy_near_300_K_eV": 0.08}}, "agreement_between_methods": {"the_level_lies": {"in the gap's lower half": "HSE06, DD-r²SCAN, HISS and r²SCAN"}, "the_lower_barrier_on_the_curves_is": {"the hole's": "HSE06 and r²SCAN", "neither, within 0.05 eV or both too high": "DD-r²SCAN", "the electron's": "HISS"}, "the_electron's_capture_is": {"inverted": "HSE06, DD-r²SCAN, HISS and r²SCAN"}, "the_hole's_capture_is": {"inverted": "HSE06, DD-r²SCAN, HISS and r²SCAN"}, "range_of_λ_among_the_hybrids_as_percent_of_its_mean": 7}, "atoms_in_HSE06": {"orbital_that_takes_the_carrier": "By Löwdin's projections at x = 0.5 and one k-point, which can make like atoms differ, it has 47% on S1 (mostly p), 18% on O4 (mostly p), 14% on O3 (mostly p) and 6% on O1 (mostly p), and 1% on the half of the atoms that is furthest from the defect.", "bonds_and_near_distances_that_change_most_Å_from_+1_to_0": ["O4–Hf6 3.336 → 2.903", "S1–O4 2.34 → 2.61", "S1–O3 2.34 → 2.60", "Hf3–S1 3.036 → 2.907", "Hf4–S1 3.492 → 3.572", "Hf3–O8 2.202 → 2.280", "Hf2–O6 2.254 → 2.324", "O7–Hf5 2.300 → 2.367"], "columns": "atom | place at x = 0, in Å from the defect's middle | move to x = 1, in Å | moments at x = 0 and 1, in μB | Bader charges likewise", "nearest_atoms": ["S1 | 0.00 0.00 0.00 | -0.09 0.00 -0.12 | 0.45 0.00 | 0.38 -0.09", "O1 | 0.34 1.51 -0.63 | 0.01 0.06 -0.02 | 0.07 0.00 | -1.29 -1.27", "O2 | -0.46 -1.92 0.94 | -0.01 -0.02 -0.03 | 0.01 0.00 | -1.31 -1.31", "O3 | -0.08 0.94 2.14 | -0.04 0.10 0.13 | 0.17 0.00 | -1.28 -1.35", "O4 | 0.13 -1.35 -1.91 | 0.15 -0.29 -0.22 | 0.20 0.00 | -1.27 -1.37", "Hf1 | 1.86 -0.11 -1.53 | -0.06 -0.06 -0.02 | 0.01 0.00 | 2.69 2.68", "Hf2 | -1.75 -0.34 1.73 | 0.08 0.04 0.00 | 0.01 0.00 | 2.73 2.72", "O5 | -2.41 1.17 0.30 | 0.00 0.02 0.01 | 0.00 0.00 | -1.40 -1.40", "Hf3 | -1.23 -2.60 -0.95 | 0.07 0.04 -0.03 | 0.00 0.00 | 2.77 2.75", "O6 | -2.78 -1.42 0.05 | -0.01 0.00 -0.01 | 0.00 0.00 | -1.41 -1.41", "O7 | -1.87 1.16 -2.32 | -0.02 0.02 -0.01 | 0.00 0.00 | -1.41 -1.41", "Hf4 | 1.27 -3.02 1.22 | -0.01 -0.01 0.01 | 0.00 0.00 | 2.77 2.77", "Hf5 | -0.79 -0.42 -3.59 | 0.03 -0.04 -0.01 | 0.00 0.00 | 2.78 2.77", "O8 | -2.32 -4.10 0.25 | 0.00 0.00 -0.01 | 0.00 0.00 | -1.41 -1.41", "O9 | 0.43 -1.84 -4.39 | 0.05 0.10 -0.16 | 0.01 0.00 | -1.35 -1.34", "Hf6 | 2.10 -3.00 -4.04 | -0.06 0.02 0.03 | 0.00 0.00 | 2.78 2.79"]}, "curves_in_HSE06": {"columns": "x | Q in u½Å | the cell's energy in eV above its own minimum, of S_O–O_i(+1) | of S_O–O_i(0). Brackets mark a point that the curve leaves out, as one charge's electrons are changing their state there or before it, and a dash one that wasn't obtained.", "points": ["-1.45 | -5.38 | 2.527 | –", "-1.06 | -3.94 | 1.395 | (4.786)", "-0.70 | -2.62 | 0.609 | 3.506", "-0.35 | -1.32 | 0.151 | 2.247", "0.00 | 0.00 | 0.000 | 1.218", "0.25 | 0.93 | 0.070 | 0.680", "0.50 | 1.86 | 0.273 | 0.299", "0.75 | 2.79 | 0.598 | 0.074", "1.00 | 3.72 | 1.033 | 0.000", "1.34 | 5.00 | 1.792 | 0.137", "1.72 | 6.39 | 2.802 | 0.599", "2.10 | 7.80 | (3.854) | 1.406", "2.49 | 9.25 | – | 2.618"]}, "host_crystal": {"primitive_cell_Å": ["5.1136 0.0000 -0.0068", "0.0000 5.1816 0.0000", "-0.8647 0.0000 5.2237"], "supercell_matrix": [[-1, 2, -1], [1, 2, 1], [2, -1, -1]], "nearest_image_Å": 12.4, "means_over_directions_in_r²SCAN": {"optical_permittivity": 4.55, "static_permittivity": 17.6, "mean_longitudinal_optical_phonon_meV": 83}, "masses_of_one_band_and_valley_in_HSE06": {"electron": {"density_of_states": 1.6, "harmonic_mean": 1.3}, "hole": {"density_of_states": 3.1, "harmonic_mean": 2.7}}}, "notes_on_the_results": {"notes_with_values_in_HSE06_unless_they_name_another_method": ["In S_O–O_i(+1), S has left its site.", "S_O–O_i(+1) is never the lowest charge if another defect of the same atoms counts at +2 and 0 (a negative U), by at least 0.59 eV: +2 and 0 are equal at 2.93 eV from the valence band's edge.", "This S_O–O_i(0) lies 0.20 eV above the lowest that was found at that charge, and so is metastable. The level between the two charges' lowest states is at 2.34 eV from the valence band's edge.", "In S_O–O_i(0), S has left its site."]}, "run_times": ["HSE06 relaxation and search for lower electronic states in our DFT code, 4 runs (145 atoms): 35 to 55 s each on one H100.", "HSE06 in our DFT code: both charges' relaxations, the points of both curves, and the searches for lower electronic states (145 atoms): 226 s on one H100.", "HSE06 relaxation of the perfect supercell, and band edges in the primitive cell, in our DFT code (144 atoms): 19 s on one H200.", "HSE06 electron–phonon couplings with the band edges in our DFT code (145 atoms): 155 s on one H100.", "DD-r²SCAN in our DFT code: both charges' relaxations, the points of both curves, and the searches for lower electronic states (145 atoms): 295 s on one H100.", "DD-r²SCAN relaxation of the perfect supercell, and band edges in the primitive cell, in our DFT code (144 atoms): 17 s on one H200.", "HISS in our DFT code: both charges' relaxations, the points of both curves, and the searches for lower electronic states (145 atoms): 303 s on one H100.", "HISS relaxation of the perfect supercell, and band edges in the primitive cell, in our DFT code (144 atoms): 49 s on one H200.", "r²SCAN in our DFT code: both charges' relaxations, the points of both curves, and the searches for lower electronic states (145 atoms): 2,101 s on 32 vCPUs (Intel Xeon Platinum 8375C).", "r²SCAN relaxation of the perfect supercell, and band edges in the primitive cell, in our DFT code (144 atoms): 20 s on 32 vCPUs (AMD EPYC)."]}